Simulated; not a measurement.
{"formula": "Ca3IrGa3", "space_group": "C2/m", "property": "plasma frequency and Fermi velocity", "method": {"name": "r²SCAN", "program": "The DFT code and BoltzTraP2 26.3.1", "known_error": "In our tests on 28 metals, its plasma frequencies missed the measured ones by 13% in the median and were mostly too high, most of all in the magnets Fe and FeSn, at 1.7 and 2.6 times the measured."}, "notes": ["BoltzTraP2 interpolated the bands from 507 irreducible k-points. The sums over the Fermi surface are at 300 K, without spin–orbit coupling. The plasma frequency is Drude's, unscreened. All electrons are taken to have one mean free path λ, which isn't calculated. Correlations that make electrons heavier are left out."], "values": {"plasma_frequency_eV": 2.79, "rms_fermi_velocity_1e5_m_per_s": 3.27, "resistivity_times_mean_free_path_1e-16_ohm_m2": 22.2, "lowest_plasma_frequency_eV": 1.81, "highest_plasma_frequency_eV": 3.55, "resistivity_times_mean_free_path_along_best_axis_1e-16_ohm_m2": 14.7, "resistivity_times_mean_free_path_along_worst_axis_1e-16_ohm_m2": 47.1}, "structure": {"cell": {"a": 10.775, "b": 4.441, "c": 14.603, "beta": 110.79}, "sites": [["Ca", "4i", 0.0248, 0, 0.3857], ["Ca", "4i", 0.1042, 0, 0.9235], ["Ca", "4i", 0.2529, 0, 0.2346], ["Ir", "4i", 0.26, 0, 0.5945], ["Ga", "4i", 0.3496, 0, 0.4568], ["Ga", "4i", 0.3962, 0, 0.9221], ["Ga", "4i", 0.4377, 0, 0.7583]], "relaxed_in": "r²SCAN", "starting_structure": "a calculated one from the Alexandria database"}, "ground_state": {"method": "r²SCAN", "program": "dft", "energy_above_hull_meV_per_atom": 36, "magnetic_order": "none"}, "notes_on_the_results": {"notes": ["The plasma frequency is 3.55 eV along b, 2.74 at 2° from the normal to the ab plane and 1.81 at 2° from a, with a root mean square of 2.79. On their own k-mesh, these sums have 0.65 states per eV and atom at the Fermi level.", "The resistivity times λ is 14.7 × 10⁻¹⁶ Ω m² along b, 21.9 at 4° from the normal to the ab plane and 47.1 at 4° from a, with a harmonic mean of 22.2."]}, "run_times": {"this_property": ["r²SCAN single point with band energies, 5 runs (14 atoms, 144 k-points): from 16 s (bands at 82 k-points) to 41 s (bands at 320 k-points) on 16 vCPUs (AMD EPYC), summing to 2.6 min.", "BoltzTraP2, band interpolation and Boltzmann transport, 3 runs (14 atoms, 8 bands): from 3 s (82 irreducible k-points) to 5 s (507 irreducible k-points) on 4 vCPUs (AMD EPYC), summing to 12 s.", "Together these used 42 vCPU-minutes."]}}